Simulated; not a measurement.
{"material": "amorphous SiO₂/largely crystalline HfO₂ with an oxide layer of 75% Ta and 25% P", "family": "dipole layers between amorphous silica and largely crystalline hafnia", "design": {"dopant": "Ta", "codopant": "P", "share": 25}, "added_cations_1e14_per_cm2": {"P": 1.81, "Ta": 5.44}, "method": "Learned potentials made this structure. NEP89 quenched the two films, and PET-MAD relaxed them, and then, with every mass set to 25 u, melted the middle of the stack at 5000 K, held it at 3200 K for 4.5 ps, cooled it to 1400 K in 9 ps and then to 100 K, and relaxed it. r²SCAN at 500 eV (PAW, Γ point, dipole correction) then relaxed it for up to 12 steps, towards 0.12 eV/Å. Atoms tagged 0 stayed where the potentials put them, and those tagged 2 moved as one body. The undoped stacks' and crystalline oxides' values were calculated beforehand in the DFT code, with the same PAW files. A threshold shift is the vacuum step of a blank, which is the same stack with a layer of HfO₂, less this stack's. In trials with P alone, no chain of bonds joined the silica to the hafnia in 3 of 16 cells. The shift of such a cell is that of two separate faces with the oxide between them, and not of a bonded gate stack.", "check_against_measurements": "This method missed its check: for six elements, differences between mean shifts were 0.32 V off, where 0.25 was allowed and predicting no change gives 0.44. That supports a large change's direction, and not its size. The other quantities are unchecked.", "limits": "There is no silicon channel, gate metal or fixed charge, and the layer was put at the interface by hand. The potentials have no explicit long-range electrostatics. PET-MAD's energies favour large dipoles more than r²SCAN's do, so it probably exaggerates differences between layers. The slab's free faces can set its gap. The melt's height is fixed by an assumed volume for each oxide, which the added thickness mostly repeats.", "note": "This is one small glass. Its step scatters from glass to glass by 0.6 to 1.2 V, depending on the layer, so only the mean of many is a prediction. A state's shares are as the DFT code divides it among the atoms, and another division would give other shares.", "zero_of_the_shifts": "The blank only adds HfO₂ to HfO₂, which should shift nothing, yet its vacuum step lies 0.26 ± 0.05 V from that of the stack with no layer, for an unknown cause. So the zero of these shifts is unsure by about that much, and those from the blank were mostly more negative than the measured ones. This layer's mean shift is negative from the blank and positive from the stack with no layer, so the calculation doesn't show which way it moves a threshold.", "threshold_shift_of_all_cells_V": {"mean": -0.209, "standard_error": 0.077, "cells": 125, "mean_from_the_stack_with_no_layer": 0.042}, "r2SCAN": {"vacuum_step_hafnia_less_silica_eV": -1.062, "slab_gap_eV": 4.304, "highest_filled_state_shares": {"O": 0.96, "Si": 0.0, "Hf": 0.01, "Ta": 0.03, "P": 0.0}, "lowest_empty_state_shares": {"O": 0.35, "Si": 0.0, "Hf": 0.04, "Ta": 0.6, "P": 0.0}, "threshold_shift_V": -0.582, "largest_force_left_eV_per_angstrom": 0.053, "dopants": {"P": {"effective_coordination_number": 3.92, "oxygen_bond_angstrom": 1.536, "share_of_its_oxygens_on_Si": 0.25, "share_of_its_oxygens_on_Hf": 0.38}, "Ta": {"effective_coordination_number": 4.51, "oxygen_bond_angstrom": 1.904, "share_of_its_oxygens_on_Si": 0.27, "share_of_its_oxygens_on_Hf": 0.32}}, "Si_O_Si_bridges": 44, "oxygens_on_one_Si": 8, "O_O_bonds": 0}, "structure_from_the_learned_potentials": {"cell_angstrom": [10.5, 10.5, 30.0], "elements": "O O O O O O Si Si Si O O O Si O Si Si Si Si O O O O O Si O O O Si O O Si O O O Si O O O Si O O Si O O O O O Si Si O Si O O O O O Si O O Si O Si O Si Si Si O O Si O O O O Hf Hf O Hf Hf O O Hf O O O Hf O O O O O O O Hf O Hf O O O O O Hf Hf O O O Hf Hf Hf O Hf O Hf O O O Hf O Hf O O O O O Hf O O O O O Hf O O Hf O Hf O O O Hf O O Hf Hf O O O O Ta O Ta O O O O O Ta O O O P Ta O P O O Ta O O O Ta O O", "tags": "1100110000001101000110000111010110110110110000010000101110000101010101111222211212222121212221212122212221121111211212122121111222121111111122121111111111111111111111111111", "positions_angstrom": [[8.694, 4.308, 11.917], [0.692, 5.441, 11.795], [2.245, 6.961, 6.017], [9.739, 0.756, 5.23], [1.175, 1.212, 11.133], [6.876, 10.366, 10.325], [4.377, 3.445, 6.798], [8.325, 4.834, 6.578], [2.793, 5.748, 6.945], [3.972, 4.904, 6.166], [1.731, 2.239, 8.868], [9.006, 8.667, 5.558], [4.111, 9.319, 11.43], [2.207, 3.058, 15.353], [6.05, 4.673, 8.806], [7.661, 0.72, 11.44], [5.438, 9.182, 6.634], [8.047, 7.608, 6.355], [8.058, 1.578, 7.001], [2.363, 3.447, 11.297], [4.195, 8.04, 10.465], [2.16, 9.079, 7.767], [0.265, 2.458, 6.807], [9.608, 6.411, 8.589], [4.755, 3.789, 8.358], [6.847, 4.008, 10.049], [3.185, 5.788, 10.831], [0.134, 10.492, 11.11], [3.973, 8.956, 5.959], [7.958, 4.224, 14.474], [6.451, 1.424, 6.878], [7.096, 2.192, 11.821], [2.609, 5.145, 13.413], [10.213, 9.863, 7.437], [9.928, 4.806, 11.032], [10.47, 3.506, 10.222], [1.187, 9.284, 5.36], [5.532, 6.069, 9.44], [6.476, 4.826, 14.328], [9.506, 5.06, 7.691], [9.36, 6.007, 10.106], [2.252, 4.972, 11.851], [5.422, 9.258, 8.277], [1.712, 4.614, 7.417], [3.032, 2.526, 6.684], [6.487, 8.022, 6.228], [5.645, 2.652, 6.166], [4.034, 6.607, 9.733], [9.346, 2.083, 6.14], [3.34, 6.514, 8.257], [2.411, 8.58, 6.231], [6.914, 4.845, 7.425], [2.467, 4.772, 17.298], [8.411, 7.38, 7.964], [0.48, 9.489, 9.89], [9.186, 0.692, 10.977], [1.326, 2.614, 10.382], [0.404, 7.352, 8.36], [8.251, 6.157, 5.641], [1.647, 2.975, 7.439], [6.047, 0.08, 6.075], [1.631, 9.669, 13.411], [5.942, 1.275, 8.411], [7.176, 3.828, 11.633], [10.173, 9.781, 5.816], [5.606, 10.487, 9.329], [8.738, 3.546, 5.657], [4.357, 0.059, 10.389], [0.667, 8.96, 8.381], [6.232, 4.676, 12.679], [2.771, 9.366, 12.277], [5.487, 3.606, 14.925], [5.518, 6.84, 20.46], [2.077, 4.331, 23.238], [9.074, 4.325, 23.244], [0.325, 0.19, 22.946], [0.33, 6.914, 24.339], [7.253, 7.977, 20.685], [3.919, 9.656, 19.144], [7.328, 5.44, 22.959], [0.389, 2.552, 20.615], [7.328, 0.191, 22.953], [5.58, 5.771, 24.77], [0.31, 2.911, 22.755], [3.826, 1.662, 24.339], [2.025, 9.285, 20.99], [2.075, 0.522, 24.756], [6.974, 6.641, 18.098], [5.574, 2.959, 24.723], [9.06, 1.504, 21.04], [2.085, 8.214, 24.702], [3.844, 8.164, 22.75], [0.321, 1.663, 24.338], [3.861, 4.166, 19.418], [3.835, 6.916, 24.338], [5.098, 4.77, 17.261], [9.081, 8.212, 24.716], [8.85, 6.741, 20.515], [2.081, 5.775, 24.762], [2.069, 2.961, 24.705], [5.58, 9.576, 23.234], [9.058, 0.076, 19.625], [9.077, 0.516, 24.764], [3.83, 0.191, 22.944], [5.585, 8.213, 24.714], [7.312, 2.649, 20.574], [5.815, 10.496, 18.731], [5.58, 4.326, 23.247], [0.198, 1.143, 19.106], [3.873, 2.685, 20.719], [2.3, 6.805, 20.642], [9.225, 5.144, 19.243], [5.572, 0.516, 24.762], [5.594, 9.297, 21.141], [7.529, 1.274, 18.985], [7.324, 1.662, 24.346], [1.99, 4.014, 21.136], [9.076, 9.576, 23.237], [0.21, 10.245, 15.924], [9.083, 5.769, 24.768], [3.834, 2.912, 22.758], [0.364, 6.417, 19.098], [3.832, 5.438, 22.954], [1.848, 10.32, 18.963], [5.272, 1.352, 17.257], [7.433, 9.284, 19.222], [3.812, 6.532, 18.33], [9.068, 2.96, 24.722], [7.322, 2.909, 22.761], [2.078, 9.58, 23.23], [9.058, 9.228, 21.198], [0.327, 5.437, 22.953], [3.857, 8.214, 20.602], [2.302, 1.509, 20.34], [0.32, 7.826, 20.602], [9.124, 4.013, 21.015], [2.367, 0.916, 17.327], [6.49, 6.211, 15.178], [2.03, 5.209, 19.397], [5.427, 1.527, 20.256], [0.324, 8.162, 22.753], [7.333, 6.916, 24.345], [5.648, 5.229, 19.222], [7.334, 8.161, 22.756], [0.078, 9.185, 19.203], [10.323, 2.296, 16.324], [6.826, 8.725, 14.551], [5.968, 1.944, 15.674], [5.691, 4.023, 21.123], [0.521, 8.313, 16.172], [0.077, 4.407, 14.721], [1.444, 8.47, 14.458], [8.991, 7.989, 16.442], [7.701, 2.205, 16.028], [2.022, 0.552, 14.167], [1.877, 4.927, 15.166], [7.554, 10.357, 12.841], [9.072, 4.854, 17.203], [0.395, 3.913, 19.136], [3.813, 5.581, 17.09], [9.204, 3.714, 15.802], [5.728, 0.514, 14.381], [6.353, 9.779, 13.637], [5.314, 9.296, 12.589], [0.252, 9.758, 12.535], [1.368, 1.302, 15.838], [0.937, 6.449, 15.934], [3.623, 6.058, 15.66], [1.737, 8.718, 17.473], [7.134, 7.632, 16.488], [6.16, 9.102, 17.087], [7.342, 4.131, 19.167]]}, "structure_after_r2SCAN": {"cell_angstrom": [10.5, 10.5, 30.0], "elements": "O O O O O O Si Si Si O O O Si O Si Si Si Si O O O O O Si O O O Si O O Si O O O Si O O O Si O O Si O O O O O Si Si O Si O O O O O Si O O Si O Si O Si Si Si O O Si O O O O Hf Hf O Hf Hf O O Hf O O O Hf O O O O O O O Hf O Hf O O O O O Hf Hf O O O Hf Hf Hf O Hf O Hf O O O Hf O Hf O O O O O Hf O O O O O Hf O O Hf O Hf O O O Hf O O Hf Hf O O O O Ta O Ta O O O O O Ta O O O P Ta O P O O Ta O O O Ta O O", "tags": "1100110000001101000110000111010110110110110000010000101110000101010101111222211212222121212221212122212221121111211212122121111222121111111122121111111111111111111111111111", "positions_angstrom": [[8.687, 4.279, 11.855], [0.747, 5.35, 11.84], [2.245, 6.961, 6.017], [9.739, 0.756, 5.23], [1.28, 1.164, 11.166], [7.044, 10.274, 10.182], [4.377, 3.445, 6.798], [8.325, 4.834, 6.578], [2.793, 5.748, 6.945], [3.972, 4.904, 6.166], [1.731, 2.239, 8.868], [9.006, 8.667, 5.558], [4.236, 9.186, 11.398], [2.338, 2.592, 15.373], [6.05, 4.673, 8.806], [7.765, 0.568, 11.381], [5.438, 9.182, 6.634], [8.047, 7.608, 6.355], [8.058, 1.578, 7.001], [2.455, 3.411, 11.2], [4.173, 8.047, 10.295], [2.16, 9.079, 7.767], [0.265, 2.458, 6.807], [9.608, 6.411, 8.589], [4.755, 3.789, 8.358], [6.858, 3.934, 9.999], [3.212, 5.805, 10.871], [0.25, 10.433, 11.138], [3.973, 8.956, 5.959], [8.056, 3.674, 14.28], [6.451, 1.424, 6.878], [7.19, 2.038, 11.725], [2.747, 4.858, 13.386], [10.213, 9.863, 7.437], [9.972, 4.764, 11.042], [10.499, 3.441, 10.262], [1.187, 9.284, 5.36], [5.543, 6.046, 9.467], [6.578, 4.309, 14.265], [9.506, 5.06, 7.691], [9.447, 5.984, 10.11], [2.314, 4.89, 11.839], [5.422, 9.258, 8.277], [1.712, 4.614, 7.417], [3.032, 2.526, 6.684], [6.487, 8.022, 6.228], [5.645, 2.652, 6.166], [4.034, 6.572, 9.718], [9.346, 2.083, 6.14], [3.34, 6.514, 8.257], [2.411, 8.58, 6.231], [6.914, 4.845, 7.425], [2.669, 4.365, 17.142], [8.411, 7.38, 7.964], [0.552, 9.467, 9.89], [9.31, 0.628, 11.017], [1.364, 2.562, 10.39], [0.404, 7.352, 8.36], [8.251, 6.157, 5.641], [1.647, 2.975, 7.439], [6.047, 0.08, 6.075], [1.73, 9.322, 13.368], [5.942, 1.275, 8.411], [7.219, 3.671, 11.558], [10.173, 9.781, 5.816], [5.684, 10.465, 9.328], [8.738, 3.546, 5.657], [4.529, 0.023, 10.494], [0.667, 8.96, 8.381], [6.228, 4.382, 12.652], [2.915, 9.148, 12.273], [5.615, 3.085, 14.857], [5.743, 5.915, 20.344], [2.294, 3.396, 22.923], [9.292, 3.389, 22.93], [0.543, -0.746, 22.632], [0.548, 5.979, 24.025], [7.47, 7.092, 20.312], [4.133, 8.886, 18.92], [7.546, 4.504, 22.645], [0.595, 1.674, 20.326], [7.546, -0.745, 22.639], [5.797, 4.835, 24.456], [0.527, 1.976, 22.441], [4.044, 0.726, 24.024], [2.214, 8.398, 20.64], [2.293, -0.414, 24.442], [7.25, 5.98, 18.125], [5.791, 2.023, 24.409], [9.281, 0.611, 20.746], [2.303, 7.279, 24.388], [4.062, 7.228, 22.436], [0.539, 0.727, 24.024], [4.058, 3.349, 19.111], [4.052, 5.981, 24.024], [5.251, 4.372, 17.079], [9.298, 7.276, 24.402], [9.094, 5.858, 20.303], [2.298, 4.839, 24.448], [2.286, 2.026, 24.391], [5.798, 8.641, 22.92], [9.286, -0.778, 19.297], [9.294, -0.419, 24.449], [4.047, -0.745, 22.63], [5.802, 7.277, 24.399], [7.548, 1.778, 20.28], [6.008, 9.71, 18.518], [5.797, 3.39, 22.932], [0.429, 0.304, 18.826], [4.074, 1.824, 20.407], [2.45, 5.918, 20.481], [9.427, 4.321, 19.002], [5.789, -0.419, 24.447], [5.822, 8.395, 20.788], [7.762, 0.461, 18.703], [7.542, 0.727, 24.032], [2.216, 3.1, 20.85], [9.293, 8.64, 22.922], [0.413, 9.728, 16.052], [9.301, 4.834, 24.453], [4.052, 1.976, 22.443], [0.574, 5.576, 18.829], [4.05, 4.503, 22.64], [2.099, 9.503, 18.71], [5.512, 0.723, 17.151], [7.651, 8.479, 18.895], [4.011, 6.035, 18.32], [9.285, 2.024, 24.407], [7.54, 1.974, 22.446], [2.296, 8.645, 22.916], [9.296, 8.348, 20.851], [0.544, 4.502, 22.639], [4.07, 7.298, 20.25], [2.501, 0.635, 20.137], [0.515, 6.991, 20.293], [9.322, 3.112, 20.721], [2.679, 0.365, 17.274], [6.68, 5.672, 15.151], [2.208, 4.377, 19.217], [5.655, 0.666, 20.04], [0.542, 7.226, 22.439], [7.55, 5.981, 24.031], [5.86, 4.391, 19.053], [7.552, 7.225, 22.441], [0.287, 8.306, 18.794], [10.453, 1.76, 16.248], [7.11, 8.249, 14.296], [6.115, 1.389, 15.562], [5.889, 3.124, 20.82], [0.701, 7.82, 16.076], [0.266, 3.811, 14.5], [1.444, 8.037, 14.293], [9.153, 7.456, 16.348], [7.876, 1.598, 15.779], [2.175, 0.112, 14.232], [2.003, 4.472, 15.095], [7.642, 10.128, 12.722], [9.203, 4.263, 16.942], [0.599, 3.083, 18.869], [3.989, 5.224, 16.986], [9.361, 3.123, 15.551], [5.806, -0.038, 14.311], [6.539, 9.339, 13.495], [5.503, 8.889, 12.422], [0.378, 9.614, 12.511], [1.576, 0.835, 15.89], [0.967, 5.9, 15.778], [3.76, 5.78, 15.607], [2.149, 8.039, 17.171], [7.35, 6.966, 16.46], [6.208, 8.349, 16.862], [7.543, 3.304, 18.881]]}, "run_times": ["melt and quench of 2 cells with the learned potential PET-MAD, 64 runs (172 atoms): 3,131 to 8,071 s each on 4 vCPUs (AMD EPYC).", "r²SCAN relaxation, 128 runs (172 atoms): 114 to 1,486 s each on 16 vCPUs (AMD EPYC, Intel Xeon).", "HSE06 single point, 4 runs (172 atoms): 612 to 1,026 s each on 16 vCPUs (AMD EPYC, Intel Xeon)."]}